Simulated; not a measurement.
{"property": "adsorption energy", "adsorbate": "Hf(NMe2)4", "adsorbate_name": "tetrakis(dimethylamido)hafnium", "adsorbate_formula": "C8H24HfN4", "surface": "bare monoclinic ZrO₂(001)", "series": ["Adsorption of Hf(NMe2)4 on monoclinic ZrO₂(001), changing how the surface is ended"], "definition": "The energy of the slab with one adsorbate, less those of the relaxed clean slab and the free adsorbate, so that a negative one means binding. It has no zero-point, thermal or spin–orbit term.", "method": "Plane-wave PAW DFT, with a dipole correction and Gaussian smearing of 0.01 eV, extrapolated to none. r²SCAN+rVV10 relaxed the slabs at a cutoff of 570 eV with the Γ point. rev-vdW-DF2, RPBE-D3, HSE06-D3 and ωB97M-V are self-consistent single points on those structures, at 510 eV (570 for ωB97M-V). D3 is the dftd3 library's, with zero damping for RPBE and Becke–Johnson damping for HSE06. The free adsorbate is in a box, at Γ, relaxed from a conformer that the learned potential OrbMol chose. The DFT code's cutoffs are the middle of a smooth edge, and its single points have its search for lower electronic states. The slab's runs have no spin, and that with the adsorbate was tested for a magnetic state.", "slab": "The slab was cut from the bulk crystal, with 4 trilayers, of which the lowest is held. Its back is bare and relaxed. Its cell has 64 O and 32 Zr, and one adsorbate on one side, which is 0.93 per nm².", "search": "The learned potential PET-MAD with D3 and another learned potential proposed poses from 240 starts and 48 further moves. DFT took a few steps in 6 trials, and went on to relax 3. The search was for the whole molecule, and didn't look for its reactions, whose products may lie much lower. Starts were put in contact, so a barrier may lie between the gas and a structure here.", "known_errors": "Against 25 measured energies of small molecules on bare MgO, TiO₂ and ZnO, r²SCAN+rVV10 passed our check. It missed them by 0.12 eV on average (20% of their mean), always binding too strongly, and changes between like cases by 0.08 eV (23%). The other methods' errors in the energies were 9% in rev-vdW-DF2, 17% in RPBE-D3, 24% in HSE06-D3 and 19% in ωB97M-V. None of those adsorbates had Hf, so this case counts as unchecked. In 76 adsorptions of molecules on silicon and, less often, its oxide and nitride, mostly weak ones, the mean differences from our values corrected to CCSD(T) were 8% (0.05 eV) for r²SCAN+rVV10, 10% for rev-vdW-DF2, 12% for ωB97M-V, 15% for RPBE-D3 and 17% for HSE06-D3. In 70 random cases, two searches that were at least as thorough as this one differed by over 0.05 eV in five (by up to 1.2 eV, or about 50%), and in a sixth only one of them found a minimum with the molecule whole. So a lower structure is missed in a few per cent or more. In 25 cases, 1.3 to 2 times the area moved the energy by 0.02 eV on average (1%), and 0.19 at most. In 27 cases on nine crystalline faces, a slab half as thick again moved it by 0.01 eV on average (1%) and 0.08 at most, but on rutile TiO₂(110) the thickness moved it by up to 0.3 eV (12%).", "notes": ["Relaxed again without the adsorbate, the slab ended 0.32 eV below its first form in r²SCAN+rVV10, and the energies count from that lower one. The search was then made again on the lowered slab, and its counts are of that second one."], "doubts": ["Some of these results are doubtful; see the notes after them."], "adsorption_energy_eV": {"r²SCAN+rVV10": -4.7, "rev-vdW-DF2": -4.03, "RPBE-D3": -3.99, "HSE06-D3": -4.88, "ωB97M-V": -5.15}, "agreement": "The 5 functionals agree on the sign. They span 1.16 eV, or 25% of r²SCAN+rVV10's value.", "in_r²SCAN+rVV10": {"geometry": {"about": "A bond here is a distance within 0.4 Å of the sum of two covalent radii, or 0.3 Å with H.", "binding": "2 of its N are each bonded to 1 Zr of the surface; its Hf is bonded to 2 O of the surface.", "bonds_to_the_surface": {"adsorbate N (which had bonds to 2 C and 1 Hf) to surface Zr (which had bonds to 5 O)": {"ang": [2.17, 2.3], "bond_index_ICOBI": [0.65, 0.5]}, "adsorbate Hf (which had bonds to 4 N) to surface O (which had bonds to 2 Zr)": {"ang": [2.16, 2.21], "bond_index_ICOBI": [0.49, 0.4]}}, "height_of_its_lowest_N_over_the_outermost_O_ang": 1.32, "its_most_changed_bonds_free_and_adsorbed_ang": {"Hf–N": [[2.035, 2.407], [2.034, 2.319], [2.034, 2.068], [2.034, 2.06]], "C–N": [[1.445, 1.486], [1.449, 1.488], [1.445, 1.468], [1.449, 1.468]]}, "largest_move_in_the_slab_but_for_H_ang": {"O": 0.36}, "shortest_distance_to_its_periodic_images_ang": 2.25}, "parts_of_the_energy_eV": {"straining_the_slab": 1.17, "straining_the_adsorbate": 3.05, "between_its_periodic_images_without_the_slab": -0.03, "joining_the_two_in_those_shapes": -8.89}, "rVV10's_term_within_the_whole_eV": -1.09, "bader_charges_e": {"net_on_the_adsorbate's_atoms": 0.17, "at_its_closest_bonds_before_and_after": {"adsorbate Hf (which had bonds to 4 N)": [2.4, 2.54], "surface O (which had bonds to 2 Zr)": [-1.27, -1.34], "adsorbate N (which had bonds to 2 C and 1 Hf)": [-1.27, -1.28], "surface Zr (which had bonds to 5 O)": [2.61, 2.62]}}, "dipole_of_the_free_adsorbate_debye": 0.01, "shift_of_the_vacuum_level_on_adsorption_eV": -0.91, "other_relaxed_structures": [{"binding": "2 of its N are each bonded to 1 Zr of the surface; its Hf is bonded to 2 O of the surface.", "closest_bonds": ["adsorbate N (which had bonds to 2 C and 1 Hf) to surface Zr (which had bonds to 5 O), 2.21 Å", "adsorbate Hf (which had bonds to 4 N) to surface O (which had bonds to 2 Zr), 2.17 Å"], "energy_from_the_same_zero_eV": -4.64}], "structure": {"about": "In Å, from the slab's nearest atom, with z along the outward normal.", "cell_ang": [[10.255, 0.0, 0.0], [0.0, 10.464, 0.0], [0.0, 0.0, 34.0]], "adsorbate": ["Hf -0.22 1.27 1.74", "C 0.17 4.38 2.50", "N -0.32 3.04 2.80", "C -0.99 3.10 4.09", "H -0.66 5.09 2.41", "H 0.83 4.74 3.30", "H 0.73 4.39 1.57", "H -0.32 3.47 4.88", "H -1.36 2.12 4.40", "H -1.85 3.78 4.06", "C -2.67 -0.59 1.45", "N -2.46 0.87 1.28", "C -3.24 1.51 2.38", "H -2.23 -1.16 0.62", "H -2.23 -0.95 2.38", "H -3.74 -0.83 1.48", "H -3.12 2.59 2.35", "H -2.90 1.13 3.35", "H -4.30 1.27 2.29", "C 2.88 2.16 1.93", "N 2.14 1.06 1.30", "C 2.67 -0.22 1.77", "H 2.52 3.13 1.58", "H 3.95 2.10 1.69", "H 2.77 2.14 3.02", "H 2.13 -1.06 1.31", "H 3.73 -0.31 1.53", "H 2.55 -0.31 2.85", "C 0.56 0.30 4.63", "N 0.03 -0.03 3.32", "C 0.02 -1.48 3.17", "H 0.74 1.37 4.73", "H -0.14 -0.01 5.43", "H 1.51 -0.22 4.82", "H -0.20 -1.79 2.15", "H 0.99 -1.92 3.42", "H -0.72 -1.95 3.84"], "nearest_atoms_of_the_slab": ["O 0.00 0.00 0.00", "Zr 1.62 1.29 -0.80", "O 0.35 2.63 0.10", "O 5.09 0.13 -0.18", "Zr -3.61 1.36 -0.64", "O 5.77 2.94 0.10", "O 0.93 -2.96 -0.02", "O -4.24 -2.91 -0.04", "O -1.73 -2.59 -1.59", "O -1.68 5.21 -0.15", "O 3.47 5.21 -0.12", "Zr 0.01 -1.60 -1.20", "Zr -0.63 3.89 -1.15", "Zr -5.13 -1.52 -1.24", "O 3.05 2.58 -1.53", "O -3.64 -0.26 -2.20", "O -2.09 2.57 -1.60", "Zr 4.56 3.90 -1.12", "Zr -3.00 -4.04 -1.02", "O 3.40 -2.59 -1.62", "O 1.50 -0.31 -2.11", "Zr 2.18 6.40 -1.03", "O 1.04 4.95 -2.05", "O -0.97 -0.59 -2.94"]}}, "orbital_levels_from_the_vacuum_eV": {"about": "A thin slab's edges differ from a thick crystal's, and may be those of either face. An empty level within 1.2 eV of the vacuum is left out.", "r²SCAN+rVV10": {"free_adsorbate": {"highest_filled": -4.74}, "clean_slab_on_the_mesh": {"highest_filled": -7.66, "lowest_empty": -3.68}, "with_the_adsorbate_on_the_mesh": {"highest_filled": -5.02, "lowest_empty": -2.76, "shares_of_those_on_the_adsorbate": [0.99, 0.0]}}, "HSE06": {"free_adsorbate": {"highest_filled": -5.38}, "clean_slab_on_the_mesh": {"highest_filled": -8.41, "lowest_empty": -3.34}, "with_the_adsorbate_on_the_mesh": {"highest_filled": -5.62, "lowest_empty": -2.47, "shares_of_those_on_the_adsorbate": [0.99, 0.0]}}}, "notes_on_the_results": {"doubts": ["It counts as whole, but has 1 Hf–N bond stretched by over 18%, and so has gone part of the way to a reaction.", "The clean slab wasn't at its lowest form, and may have lower ones still."]}, "runs_below": "They are those on the slab with its adsorbate, and any that ran out of memory. The references' had like inputs, and are left out with their warnings. The first steps were stopped after six on purpose, which the DFT code can call a failure.", "run_times": ["run in the DFT code that needed more memory, 2 runs: 73 to 1,040 s each on 8 vCPUs (AMD EPYC, Intel Xeon).", "relaxations with a learned potential, and not DFT, 2 runs (133 atoms): 34 to 39 s each on one shared H100.", "search for poses with the learned potential PET-MAD-S 1.6.0 and D3, 2 runs (133 atoms): 1,395 to 1,686 s each on 16 vCPUs (Intel Xeon).", "r²SCAN+rVV10 first steps from several poses in the DFT code, 5 runs (133 atoms): 371 to 803 s each on 8 vCPUs (AMD EPYC, Intel Xeon).", "r²SCAN+rVV10 relaxation, 7 runs (133 atoms): 106 to 685 s each on 8 vCPUs (AMD EPYC, Intel Xeon).", "r²SCAN+rVV10 single point, 4 runs (133 atoms): 159 to 426 s each on 8 vCPUs (AMD EPYC, Intel Xeon).", "rev-vdW-DF2 and RPBE single points (133 atoms): 66 s on 8 vCPUs (Intel Xeon).", "HSE06 single point (133 atoms): 635 s on 8 vCPUs (Intel Xeon).", "ωB97M-V single point (133 atoms): 664 s on 16 vCPUs (AMD EPYC)."]}